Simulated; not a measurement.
{"formula": "BaSrH2Cl2", "space_group": "P4mm", "property": "orbital make-up of the electronic states", "method": {"name": "r²SCAN, with Löwdin's projections of the states", "program": "our DFT code", "known_error": "In our tests on 61 crystals, our DFT code and VASP agreed within 0.05 eV on a centre and 1 point on a share nine times in ten, but another choice of orbitals often changes a share by 10 to 60% of itself, and typically moves a centre by 0.1 eV, or by 0.3 for an early metal's d and 0.7 for a metal's p."}, "notes": ["Our DFT code projects the states on free atoms' orbitals, made orthogonal by Löwdin's method, and our own script averages over energy, so counts and shares are approximate.", "A shell's centre is the mean energy of the middle 80% of its filled states, over all its element's atoms, and its marks are the means around their 10% and 90% points. Its count includes its share of the bonds, so a formally empty shell has one too.", "Energies are from the valence-band top, and states are counted down to −12 eV, or −17 for Ba 5p and Cl 3p. A shell may have gaps between its marks, so its centre is a mean and needn't be a level. Weight in a distant band can pull a mark far out, and the centre too.", "The shares of the highest filled and the lowest empty state are means over any states that are degenerate with them. Those within 0.3 eV can differ, since a flatter band nearby can outweigh that state.", "The rest of the states lies in shells that aren't named, such as most elements' outer s, or in no orbital, as between the atoms. Most metals' empty p shells aren't projected on, so their neighbours' counts and shares take in part of that weight.", "The empty d shells of Ba and Sr are projected on for the shares, and not for the counts.", "The d shells of Ba and Sr are wide enough to take in part of the neighbours' states, so their weight in the filled states can be too high.", "These states are calculated without spin–orbit coupling, which would split Ba 5p.", "The remaining notes are on the crystal's structure and ground state.", "The gap in r²SCAN is typically 20 to 30% too narrow, by our tests."], "structure": {"cell": {"a": 4.257, "c": 7.116}, "sites": [["Ba", "1a", 0, 0, 0], ["Sr", "1b", 0.5, 0.5, 0.4108], ["H", "2c", 0.5, 0, 0.2156], ["Cl", "1a", 0, 0, 0.546], ["Cl", "1b", 0.5, 0.5, 0.8445]], "relaxed_in": "r²SCAN", "starting_structure": "a calculated one from the Open Quantum Materials Database"}, "values": {"filled_shells": {"Ba 5p": {"electrons_per_atom": 6.0, "centre_eV": -10.94, "lower_mark_eV": -11.2, "upper_mark_eV": -10.5}, "H 1s": {"electrons_per_atom": 1.7, "centre_eV": -0.24, "lower_mark_eV": -1.6, "upper_mark_eV": -0.1}, "Cl 3p": {"electrons_per_atom": 5.8, "centre_eV": -2.33, "lower_mark_eV": -3.0, "upper_mark_eV": -1.6}}, "shares_within_0.3_eV_of_the_valence_band_top_percent": {"H 1s": 56, "Ba 5d": 14, "Sr 4d": 12, "Cl 3p": 12, "the rest": 6}, "shares_within_0.3_eV_of_the_conduction_band_bottom_percent": {"Ba 5d": 56, "Sr 4d": 36, "H 1s": 1, "Cl 3p": 1, "the rest": 6}, "shares_of_the_highest_filled_state_percent": {"Cl 3p": 43, "H 1s": 42, "the rest": 14}, "shares_of_the_lowest_empty_state_percent": {"Ba 5d": 55, "Sr 4d": 38, "H 1s": 1, "the rest": 6}}, "ground_state": {"method": "r²SCAN", "program": "our DFT code", "energy_above_hull_meV_per_atom": 13, "magnetic_order": "none"}, "notes_on_the_results": {"notes": ["The highest energy at which Ba 5p holds most of the states is −10.70 eV, and the next band begins 7.35 eV above that."]}, "run_times": {"this_property": ["Our DFT code, r²SCAN single point with density of states, 2 runs (6 atoms, 144 k-points, 1,352-point k-mesh for the density of states): 35 s each on 4 vCPUs (Intel Xeon).", "Of these, the runs added for the analysis of the shells (methods run: r²SCAN) used 2.3 vCPU-minutes.", "Of these, the runs added for the analysis of the band edges (methods run: r²SCAN) used 2.3 vCPU-minutes.", "A calculation may also rest on runs that weren't added for it."]}}